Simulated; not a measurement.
{"formula": "Sc4Au2ZnGa", "space_group": "R-3m", "property": "plasma frequency and Fermi velocity", "method": {"name": "r²SCAN", "program": "The DFT code and BoltzTraP2 26.3.1", "known_error": "In our tests on 28 metals, its plasma frequencies missed the measured ones by 13% in the median and were mostly too high, most of all in the magnets Fe and FeSn, at 1.7 and 2.6 times the measured."}, "notes": ["BoltzTraP2 interpolated the bands from 2480 irreducible k-points. The sums over the Fermi surface are at 300 K, without spin–orbit coupling. The plasma frequency is Drude's, unscreened. All electrons are taken to have one mean free path λ, which isn't calculated. Correlations that make electrons heavier are left out."], "values": {"plasma_frequency_eV": 4.31, "rms_fermi_velocity_1e5_m_per_s": 4.68, "resistivity_times_mean_free_path_1e-16_ohm_m2": 13.2, "lowest_plasma_frequency_eV": 4.21, "highest_plasma_frequency_eV": 4.35, "resistivity_times_mean_free_path_along_best_axis_1e-16_ohm_m2": 13.0, "resistivity_times_mean_free_path_along_worst_axis_1e-16_ohm_m2": 13.6}, "structure": {"cell": {"a": 4.755, "c": 23.435}, "sites": [["Sc", "6c", 0, 0, 0.1254], ["Sc", "6c", 0, 0, 0.3756], ["Au", "6c", 0, 0, 0.2548], ["Zn", "3a", 0, 0, 0], ["Ga", "3b", 0, 0, 0.5]], "relaxed_in": "r²SCAN", "starting_structure": "a calculated one from the Alexandria database"}, "ground_state": {"method": "r²SCAN", "program": "dft", "energy_above_hull_meV_per_atom": 26, "magnetic_order": "none"}, "notes_on_the_results": {"notes": ["The plasma frequency is 4.35 eV in the ab plane and 4.21 along c, with a root mean square of 4.31. On their own k-mesh, these sums have 0.62 states per eV and atom at the Fermi level.", "The resistivity times λ is 13.0 × 10⁻¹⁶ Ω m² in the ab plane and 13.6 along c, with a harmonic mean of 13.2."]}, "run_times": {"this_property": ["r²SCAN single point with band energies, 2 runs (8 atoms, 256 k-points): 16 s (bands at 58 k-points) and 20 s (bands at 144 k-points) on 4 vCPUs (AMD EPYC).", "r²SCAN single point with band energies, 8 runs (8 atoms, 256 k-points): from 7 s (bands at 320 k-points) to 24 s (bands at 1,030 k-points) on 16 vCPUs (AMD EPYC), summing to 2.0 min.", "BoltzTraP2, band interpolation and Boltzmann transport, 5 runs (8 atoms, 6 bands): from 6 s (58 irreducible k-points) to 35 s (2,480 irreducible k-points) on 4 vCPUs (Intel Xeon), summing to 63 s.", "Together these used 38 vCPU-minutes."]}}